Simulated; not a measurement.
{"formula": "RbCa(NH2)3", "space_group": "C2/c", "property": "effective masses", "method": {"name": "r²SCAN without spin–orbit coupling or phonons, as the bare bands' conductivity masses, averaged over each edge's carriers at 300 K", "program": "The DFT code and BoltzTraP2 26.3.1", "known_error": "In our tests against HSE06 with spin–orbit coupling, r²SCAN's mean masses were 8% off for the electrons of 12 semiconductors and 13% off for the holes of nine, which were mostly too light."}, "notes": ["A carrier's mass is the harmonic mean over directions.", "The distance to the next band is the least at one k-point, among the states within 0.1 eV of the edge.", "Coordinates of k are in the reciprocal axes of the conventional cell.", "The remaining notes are on the crystal's structure and ground state.", "The gap in r²SCAN is typically 20 to 30% too narrow, by our tests."], "values": {"electron_mass_mₑ": 0.48, "electron_masses_by_direction_mₑ": {"at 10° from c": 0.42, "at 10° from the normal to the bc plane": 0.49, "along b": 0.55}, "electron_density_of_states_mass_mₑ": 0.47, "effective_density_of_conduction_states_at_300_K_per_cm3": 8.2e+18, "conduction_bottom_at": "Γ", "distance_to_the_next_conduction_band_eV": 2.3, "hole_mass_mₑ": 2.3, "hole_masses_by_direction_mₑ": {"along c": 0.96, "along b": 5.2, "normal to the bc plane": 10}, "hole_density_of_states_mass_mₑ": 3.2, "effective_density_of_valence_states_at_300_K_per_cm3": 1.5e+20, "valence_top_at": "zone-boundary point k = (0, 1, 0)", "distance_to_the_next_valence_band_eV": 0.42}, "structure": {"cell": {"a": 7.096, "b": 11.754, "c": 6.621, "beta": 110.56}, "sites": [["Rb", "4e", 0, 0.2891, 0.25], ["Ca", "4a", 0, 0, 0], ["N", "4e", 0, 0.8399, 0.25], ["N", "8f", 0.2489, 0.0741, 0.3434], ["H", "8f", 0.1156, 0.2146, 0.8237], ["H", "8f", 0.1634, 0.367, 0.6948], ["H", "8f", 0.1519, 0.4916, 0.6017]], "relaxed_in": "r²SCAN", "starting_structure": "a measured one from the Crystallography Open Database"}, "ground_state": {"method": "r²SCAN", "program": "dft", "energy_above_hull_meV_per_atom": 0, "magnetic_order": "none"}, "run_times": {"this_property": ["r²SCAN single point with band energies, 5 runs (22 atoms, 36 k-points): from 7 s (bands at 69 k-points) to 13 s (bands at 260 k-points) on 16 vCPUs (AMD EPYC), summing to 53 s.", "r²SCAN single point with band energies (22 atoms, 36 k-points, bands at 5 k-points): 8 s on 4 vCPUs (AMD EPYC).", "BoltzTraP2, band interpolation and Boltzmann transport (22 atoms, 3 bands, 529 irreducible k-points): 22 s on 4 vCPUs (Intel Xeon).", "Together these used 16 vCPU-minutes."]}}